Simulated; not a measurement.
{"formula": "NbMo2Fe9", "space_group": "R-3m", "property": "plasma frequency and Fermi velocity", "method": {"name": "r²SCAN", "program": "The DFT code and BoltzTraP2 26.3.1", "known_error": "In our tests on 28 metals, its plasma frequencies missed the measured ones by 13% in the median and were mostly too high, most of all in the magnets Fe and FeSn, at 1.7 and 2.6 times the measured."}, "notes": ["BoltzTraP2 interpolated the bands from 1030 irreducible k-points. The sums over the Fermi surface are at 300 K, without spin–orbit coupling. The plasma frequency is Drude's, unscreened. All electrons are taken to have one mean free path λ, which isn't calculated. Correlations that make electrons heavier are left out.", "These are the figures of the magnetic order that is given, and can change much with that order.", "The remaining notes are on the crystal's structure and ground state.", "r²SCAN puts the magnetic metals Cr, Fe and Co too low in energy beside many of their compounds, so one that has been made can seem unstable, most of all where that element is among its competing phases.", "r²SCAN can give a metal moments that are too large, or that the real one lacks, and can choose the wrong order."], "structure": {"cell": {"a": 4.795, "c": 23.602}, "sites": [["Nb", "3a", 0, 0, 0], ["Mo", "6c", 0, 0, 0.1472], ["Fe", "3b", 0, 0, 0.5], ["Fe", "6c", 0, 0, 0.3328], ["Fe", "18h", 0.1655, 0.8345, 0.2483]], "relaxed_in": "r²SCAN", "starting_structure": "a calculated one from the Alexandria database"}, "values": {"plasma_frequency_eV": 2.75, "rms_fermi_velocity_1e5_m_per_s": 2.16, "resistivity_times_mean_free_path_1e-16_ohm_m2": 15.4, "lowest_plasma_frequency_eV": 2.73, "highest_plasma_frequency_eV": 2.76, "resistivity_times_mean_free_path_along_best_axis_1e-16_ohm_m2": 15.3, "resistivity_times_mean_free_path_along_worst_axis_1e-16_ohm_m2": 15.5, "spin_polarisation_of_current_percent": 28}, "ground_state": {"method": "r²SCAN", "program": "dft", "energy_above_hull_meV_per_atom": 200, "magnetic_order": "ferrimagnetic"}, "notes_on_the_results": {"notes": ["The plasma frequency is 2.76 eV in the ab plane and 2.73 along c, with a root mean square of 2.75.", "The resistivity times λ is 15.5 × 10⁻¹⁶ Ω m² in the ab plane and 15.3 along c, with a harmonic mean of 15.4.", "The mean plasma frequency is 2.20 eV for the majority spin and 1.65 eV for the minority spin, which add in squares. In these sums the two spins have 0.49 and 0.32 states per eV and atom, with root-mean-square velocities of 2.23 and 2.05 × 10⁵ m/s. With one relaxation time, the current's spin polarisation is 28%, in favour of the majority spin."]}, "run_times": {"this_property": ["r²SCAN single point with band energies, 10 runs (12 atoms, 784 k-points, spin-polarised): from 26 s to 53 s (both of those: bands at 198 k-points) on 16 vCPUs, summing to 6.4 min.", "BoltzTraP2, band interpolation and Boltzmann transport, 4 runs (12 atoms): from 6 s (18 bands, 58 irreducible k-points) to 13 s (19 bands, 1,030 irreducible k-points) on 4 vCPUs (AMD EPYC), summing to 31 s.", "Together these used 1.7 vCPU-hours."]}}